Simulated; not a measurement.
{"formula": "BaAu2SnSeS3", "space_group": "P1", "property": "spin–orbit splittings at the band edges", "method": {"name": "r²SCAN with spin–orbit coupling", "program": "dft", "known_error": "In our tests on 11 semiconductors with no atom heavier than tellurium, r²SCAN's split-off energies were typically 5% under the measured ones (in Carrier and Wei, arXiv:cond-mat/0403409), while its gaps are usually too narrow, and its spin splittings have had only one test against measurement (Sakano et al., arXiv:1205.3005)."}, "notes": ["The bands, and so the gap, were made self-consistent with spin–orbit coupling, with no atom moved.", "Coordinates of k are in the reciprocal axes of the conventional cell."], "caution": "The crystal's structure or ground state is in some doubt; see the notes after the results.", "structure": {"cell": {"a": 6.552, "b": 6.53, "c": 6.57, "alpha": 119.42, "beta": 102.71, "gamma": 105.9}, "sites": [["Ba", "1a", 0, 0, 0], ["Au", "1a", 0.3228, 0.504, 0.8239], ["Au", "1a", 0.6934, 0.4989, 0.1655], ["Sn", "1a", 0.5023, 0.0072, 0.497], ["Se", "1a", 0.5038, 0.6004, 0.4594], ["S", "1a", 0.1531, 0.0456, 0.5383], ["S", "1a", 0.496, 0.9617, 0.1053], ["S", "1a", 0.8568, 0.3851, 0.8709]], "relaxed_in": "r²SCAN+rVV10", "starting_structure": "a calculated one from the Open Quantum Materials Database"}, "values": {"r²SCAN_gap_without_the_coupling_eV": 1.02, "r²SCAN_gap_with_the_coupling_eV": 0.97, "valence_top_at": "near k = (0.47, −0.47, 0.53)", "conduction_bottom_at": "near k = (0, 0.01, 0.01)", "valence_spin_splitting_meV": 26, "valence_spin_splitting_coefficient_α_eV_Å": 0.3, "conduction_spin_splitting_meV": 6, "conduction_spin_splitting_coefficient_α_eV_Å": 0.25}, "ground_state": {"method": "r²SCAN+rVV10", "program": "dft", "energy_above_hull_meV_per_atom": 32, "magnetic_order": "none"}, "notes_on_the_results": {"notes": ["Without the coupling, neither edge is a threefold level that lies clear of the other bands, so no split-off energy is given.", "Spins at the valence edge: the band's two branches lie 26 meV apart. The edge lies 0.059 Å⁻¹ from the zone-boundary point k = (0.5, −0.5, 0.5), where time reversal makes them meet, and 6.4 meV higher than the band there. Near that point they part by 2αk, with a linear coefficient α of 0.30 eV Å roughly along [3 3 −1], 0.22 roughly along [1 3 3], and 0.15 at right angles to both. The edge's offset is partly in a direction with less splitting, and parts the levels only as 0.044 Å⁻¹ would at the largest α. The spins point towards the point or away from it, in a radial pattern, one way where k lies roughly along [1 1 0] and the other way where it lies across that. Their component along any one axis makes up at most 56% of their squared length, with each direction of k weighted by its splitting squared. Rashba's pattern makes up 2% of the spins' squared length, with the same weights.", "Spins at the conduction edge: the band's two branches lie 5.6 meV apart. The edge lies 0.011 Å⁻¹ from Γ, where time reversal makes them meet, and 1.3 meV lower than the band there. Near Γ they part by 2αk, with a linear coefficient α of 0.25 eV Å roughly along [1 3 3], 0.11 roughly along [2 2 −1], and 0.06 at right angles to both. The spins point towards the point or away from it, in a radial pattern, one way where k lies roughly along [0 1 1] and the other way where it lies across that. Their component along any one axis makes up at most 81% of their squared length, with each direction of k weighted by its splitting squared. Rashba's pattern makes up 8% of the spins' squared length, with the same weights.", "The remaining notes are on the crystal's structure and ground state.", "At its size, the gap in r²SCAN+rVV10 is typically 20 to 40% too narrow, by our tests, and can be under half the real one."]}, "run_times": {"this_property": ["r²SCAN single point (8 atoms, 4×4×4 k-mesh): 16 s on 4 vCPUs (AMD EPYC).", "r²SCAN single point (8 atoms, 6×6×6 k-mesh): 22 s on 16 vCPUs (AMD EPYC).", "r²SCAN single point with band energies (8 atoms, 4×4×4 k-mesh, bands at 228 k-points): 24 s on 16 vCPUs (AMD EPYC).", "r²SCAN single point with band energies (8 atoms, 4×4×4 k-mesh, bands at 44 k-points): 22 s on 4 vCPUs (AMD EPYC).", "r²SCAN+SOC single point with band energies (8 atoms, 4×4×4 k-mesh, with a search for the band edges over many further k-points): 64 s on 16 vCPUs (AMD EPYC).", "Together these used 32 vCPU-minutes."]}}